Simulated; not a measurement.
{"formula": "LaBO3", "space_group": "P-1", "property": "electric field gradients and quadrupole couplings", "method": {"name": "r²SCAN", "program": "dft", "known_error": "In our tests on 74 crystals, 83 quadrupole couplings of various elements lay typically 10% from the measured ones, and within 25% four times in five, though small ones can be far off."}, "notes": ["The gradients are for atoms at rest. Vzz is the tensor's principal value of largest size. A coupling is the size of eQVzz/h, for the isotope's tabulated quadrupole moment Q (Stone, IAEA, INDC(NDS)-0833, 2021). A site's number counts its element's sites in the structure's order.", "The remaining notes are on the crystal's structure and ground state.", "The gap in r²SCAN is typically 20 to 30% too narrow, by our tests."], "caution": "Some of these results are doubtful; see the notes after them.", "values": {"sites": {"La1": {"Vzz_1e21_V_per_m2": -11.3, "asymmetry": 0.25, "isotope": "139La", "quadrupole_coupling_size_MHz": 56.3, "highest_NQR_line_MHz": 12.0}, "La2": {"Vzz_1e21_V_per_m2": 10.4, "asymmetry": 0.2, "isotope": "139La", "quadrupole_coupling_size_MHz": 51.9, "highest_NQR_line_MHz": 11.1}, "B1": {"Vzz_1e21_V_per_m2": 2.66, "asymmetry": 0.16, "Vzz_axis": "at 88° to its shortest bond (to O)", "isotope": "11B", "quadrupole_coupling_size_MHz": 2.61, "highest_NQR_line_MHz": 1.31}, "B2": {"Vzz_1e21_V_per_m2": 2.66, "asymmetry": 0.13, "Vzz_axis": "at 87° to its shortest bond (to O)", "isotope": "11B", "quadrupole_coupling_size_MHz": 2.61, "highest_NQR_line_MHz": 1.31}, "O1": {"Vzz_1e21_V_per_m2": -5.21, "asymmetry": 0.66, "isotope": "17O", "quadrupole_coupling_size_MHz": 3.22, "highest_NQR_line_MHz": 0.903}, "O2": {"Vzz_1e21_V_per_m2": -4.63, "asymmetry": 0.88, "isotope": "17O", "quadrupole_coupling_size_MHz": 2.87, "highest_NQR_line_MHz": 0.774}, "O3": {"Vzz_1e21_V_per_m2": -4.86, "asymmetry": 0.85, "isotope": "17O", "quadrupole_coupling_size_MHz": 3.01, "highest_NQR_line_MHz": 0.815}, "O4": {"Vzz_1e21_V_per_m2": -4.76, "asymmetry": 0.96, "isotope": "17O", "quadrupole_coupling_size_MHz": 2.94, "highest_NQR_line_MHz": 0.784}, "O5": {"Vzz_1e21_V_per_m2": -4.78, "asymmetry": 0.8, "isotope": "17O", "quadrupole_coupling_size_MHz": 2.96, "highest_NQR_line_MHz": 0.809}, "O6": {"Vzz_1e21_V_per_m2": -5.48, "asymmetry": 0.73, "isotope": "17O", "quadrupole_coupling_size_MHz": 3.39, "highest_NQR_line_MHz": 0.938}}}, "structure": {"cell": {"a": 6.488, "b": 6.656, "c": 6.654, "alpha": 95.72, "beta": 104.7, "gamma": 106.53}, "sites": [["La", "2i", 0.0565, 0.2005, 0.2843], ["La", "2i", 0.4522, 0.7418, 0.1713], ["B", "2i", -0.0135, 0.2654, 0.77], ["B", "2i", 0.486, 0.7538, 0.7235], ["O", "2i", 0.07, 0.5554, 0.2553], ["O", "2i", 0.1167, 0.8686, 0.1109], ["O", "2i", 0.1241, 0.1961, 0.672], ["O", "2i", 0.3523, 0.8575, 0.7899], ["O", "2i", 0.4127, 0.3589, 0.1394], ["O", "2i", 0.4522, 0.2233, 0.4558]], "relaxed_in": "r²SCAN", "starting_structure": "a calculated one from the Open Quantum Materials Database"}, "ground_state": {"method": "r²SCAN", "program": "dft", "energy_above_hull_meV_per_atom": 19, "magnetic_order": "none"}, "notes_on_the_results": {"notes": ["By Löwdin's projections, B1's p orbital along the axis of Vzz holds 0.55 electrons, and the two across it 0.65 each on average; B2's p orbital along the axis of Vzz holds 0.54 electrons, and the two across it 0.65 each on average. These counts move charge from anions to cations, so they compare only between sites with like neighbours, and to about 0.03 electron. In our tests an imbalance of under 0.2 electron followed the gradient poorly.", "Where the asymmetry is near 1, Vzz's sign and axis say little.", "The remaining notes are on the crystal's structure and ground state.", "The crystal lies 19 meV per atom above another structure of this formula, a measured one (COD 2208746) in space group Pnma."]}, "run_times": {"this_property": ["r²SCAN single point with electric field gradients (20 atoms, 180 k-points): 15 s on 16 vCPUs (AMD EPYC).", "r²SCAN single point (20 atoms, 180 k-points): 26 s on 16 vCPUs (Intel Xeon).", "Together these used 11 vCPU-minutes."]}}